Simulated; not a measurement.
{"material": "amorphous Ca₀.₈Hf₀.₂O₁.₂ on GaN", "family": "amorphous insulators on GaN and silicon carbide", "design": {"channel": "GaN", "host": "Ca", "guest": "Hf", "share": 0.2, "nitrogen": 0}, "what": "one cell of amorphous Ca₀.₈Hf₀.₂O₁.₂", "formula": "Ca40Hf10O60", "method": "Quenched from the melt with the learned potential PET-MAD, which also gave the vibrations, and relaxed with its cell in r²SCAN (our DFT code). The gap with vibrations is from one snapshot, so its difference from the gap at rest is noisy. A gap is at Γ. It passes over one filled level for every 20 anions, and up to as many empty ones that are spread over fewer than ten atoms. Our DFT code is version 0.2.0, and VASP is version 6.6.1, in our patched build r10. PET-MAD gives forces in two ways, as the gradient of its energy and by a quicker direct prediction, which needn't agree with it. This cell was quenched with the gradient, and the glasses in the method's own check against measurements with the direct forces. The optical permittivity is from r²SCAN in VASP.", "check_against_measurements": {"summary": "Barriers for holes were compared with 18 photoemission values from three groups, mostly of simple oxides on GaN. A change of insulator within one group's values was 0.63 eV off, against 1.03 eV for predicting no change, but among the metal oxides alone it was hardly better than predicting no change. Barriers for electrons failed the same check (1.6 eV off, no better than no change), and oxynitrides, the interface's own dipole and the other properties are unchecked.", "properties": {"barrier for holes": {"bar": "missed, with an error in a change of 0.63 eV, where 0.5 was allowed and predicting no change gives 1.03", "least_change_taken_as_resolved": "0.65 eV"}}, "failed": {"barrier for electrons": "an error in a change of 1.63 eV, against a bar of 0.50 and 1.60 for predicting no change"}}, "known_limit": "Against 12 measured cases on GaN and SiC, ten of this method's conduction edges were within about 0.8 eV, as often high as low. MgO's was about 3 eV too low, and that of an oxide of Al and Ti 1.5 eV too high. So a change in the barrier for electrons between insulators was no better than predicting none.", "caveats": ["By our own rule, a cell is partly crystallised if its cations' strongest Bragg peak is over half a perfect crystal's. Glassy ones have 0.15 to 0.4 of it, and some lie between.", "The hybrid's gaps of these glasses can miss those of real films by about 2 eV either way. Silica's is 9.9 eV against a measured 8.9 (Afanas'ev and Stesmans, 2000), and MgO's barriers on GaN are 2.3 eV for holes and 0.1 for electrons, against a measured 1.2 and 2.8 (Supardan and colleagues, 2019)."], "quench_ps": 14.1, "partly_crystallised": false, "density_g_cm3": 4.291, "optical_permittivity_zz": 3.37, "gap_ev": {"r2scan": 3.782, "hse06": 4.73, "dielectric_dependent_pbe0": 5.87, "dielectric_dependent_pbe0_with_vibrations": 5.814}, "cations": {"Ca": {"anions_around": 5.425, "median_bond_angstrom": 2.341}, "Hf": {"anions_around": 5.7, "median_bond_angstrom": 2.078}}, "largest_force_left_ev_angstrom": 0.043, "structure_from_learned_potential": {"lattice_angstrom": [[11.886, 0.0, 0.0], [0.0, 11.886, 0.0], [0.0, 0.0, 11.886]], "sites_fractional": [["Ca", 0.0511, 0.154, 0.7763], ["O", 0.1543, 0.1889, 0.6184], ["O", 0.3021, 0.579, 0.1043], ["Ca", 0.1111, 0.6046, 0.4968], ["O", 0.6571, 0.4245, 0.7834], ["Ca", 0.0078, 0.2618, 0.2931], ["O", 0.6487, 0.0568, 0.8067], ["O", 0.3729, 0.0989, 0.5956], ["Ca", 0.2768, 0.9529, 0.9566], ["O", 0.0786, 0.0598, 0.4096], ["Hf", 0.7094, 0.1469, 0.1689], ["O", 0.0743, 0.6351, 0.2061], ["Hf", 0.2846, 0.8096, 0.4622], ["Ca", 0.2295, 0.7587, 0.1824], ["O", 0.1207, 0.7695, 0.3992], ["Ca", 0.1681, 0.7864, 0.7202], ["Hf", 0.7015, 0.2446, 0.4216], ["Ca", 0.6531, 0.4321, 0.2565], ["Hf", 0.3765, 0.4411, 0.0244], ["O", 0.886, 0.6446, 0.3462], ["Ca", 0.0087, 0.9075, 0.5193], ["O", 0.295, 0.4997, 0.8792], ["O", 0.1078, 0.6195, 0.8048], ["Ca", 0.2176, 0.3437, 0.4945], ["O", 0.0552, 0.4689, 0.6384], ["Ca", 0.6647, 0.6221, 0.7845], ["O", 0.0266, 0.3668, 0.137], ["Ca", 0.8284, 0.7002, 0.5111], ["O", 0.5877, 0.799, 0.7795], ["Ca", 0.9445, 0.0219, 0.2716], ["O", 0.6022, 0.9344, 0.3432], ["O", 0.0967, 0.9047, 0.217], ["Ca", 0.4683, 0.6442, 0.1787], ["Ca", 0.6584, 0.4484, 0.5911], ["Ca", 0.4803, 0.9283, 0.1765], ["O", 0.5061, 0.4472, 0.136], ["Ca", 0.7368, 0.6735, 0.2054], ["Ca", 0.4819, 0.9714, 0.7261], ["O", 0.6946, 0.8236, 0.5314], ["O", 0.8433, 0.9877, 0.5922], ["O", 0.8762, 0.2006, 0.8032], ["Hf", 0.2044, 0.0487, 0.2608], ["Ca", 0.4993, 0.7639, 0.9437], ["O", 0.2674, 0.1815, 0.3727], ["O", 0.4617, 0.329, 0.9218], ["Ca", 0.2451, 0.6758, 0.9421], ["Ca", 0.4574, 0.456, 0.7736], ["O", 0.729, 0.2582, 0.0441], ["O", 0.7889, 0.112, 0.3334], ["O", 0.1864, 0.9224, 0.5839], ["Ca", 0.4734, 0.036, 0.4497], ["Ca", 0.8291, 0.3673, 0.7507], ["O", 0.6054, 0.7742, 0.1119], ["Ca", 0.5536, 0.7696, 0.4207], ["O", 0.8449, 0.0558, 0.1149], ["O", 0.3704, 0.7282, 0.3377], ["Ca", 0.4326, 0.7238, 0.6792], ["O", 0.1182, 0.8119, 0.9794], ["O", 0.1426, 0.3079, 0.8472], ["O", 0.8807, 0.8773, 0.3785], ["O", 0.8846, 0.7874, 0.1414], ["Ca", 0.8896, 0.3845, 0.0155], ["Ca", 0.1502, 0.2344, 0.0333], ["O", 0.3896, 0.0683, 0.8533], ["Hf", 0.7422, 0.9623, 0.4494], ["O", 0.3694, 0.8121, 0.0734], ["Hf", 0.991, 0.7621, 0.2748], ["O", 0.7799, 0.2942, 0.5696], ["Ca", 0.4019, 0.2919, 0.2674], ["Ca", 0.9346, 0.4969, 0.2439], ["O", 0.5196, 0.5762, 0.9203], ["Hf", 0.9518, 0.5983, 0.7292], ["Hf", 0.2211, 0.0767, 0.5173], ["O", 0.1245, 0.0749, 0.9256], ["O", 0.8396, 0.7031, 0.7983], ["Ca", 0.7506, 0.1326, 0.6683], ["O", 0.067, 0.4202, 0.3874], ["Ca", 0.7437, 0.8953, 0.0671], ["Ca", 0.5282, 0.1486, 0.9372], ["O", 0.3314, 0.8, 0.8206], ["Ca", 0.6303, 0.4282, 0.9811], ["O", 0.9966, 0.7211, 0.6089], ["Ca", 0.921, 0.4072, 0.5064], ["O", 0.597, 0.6063, 0.3254], ["O", 0.5994, 0.2282, 0.2721], ["O", 0.322, 0.0475, 0.1461], ["O", 0.9204, 0.4854, 0.8569], ["Ca", 0.9481, 0.7352, 0.9621], ["O", 0.4327, 0.8569, 0.5427], ["O", 0.8275, 0.5366, 0.6168], ["Ca", 0.3096, 0.2042, 0.7479], ["O", 0.6097, 0.044, 0.0863], ["O", 0.0809, 0.1323, 0.1812], ["O", 0.646, 0.1022, 0.5084], ["O", 0.5859, 0.3707, 0.4383], ["Ca", 0.452, 0.5283, 0.4438], ["O", 0.3007, 0.9634, 0.3818], ["O", 0.8609, 0.9142, 0.9185], ["Ca", 0.7953, 0.0968, 0.9264], ["O", 0.3202, 0.4324, 0.3641], ["O", 0.2643, 0.6844, 0.5774], ["Ca", 0.7618, 0.8765, 0.7527], ["O", 0.2965, 0.3934, 0.6706], ["O", 0.2881, 0.3361, 0.1164], ["O", 0.5254, 0.5719, 0.6233], ["Ca", 0.1905, 0.4717, 0.2228], ["O", 0.7793, 0.5045, 0.1211], ["Hf", 0.1736, 0.4491, 0.7707], ["Ca", 0.0204, 0.9672, 0.0329], ["O", 0.823, 0.3468, 0.3421]]}, "structure_after_r2scan": {"lattice_angstrom": [[11.836, 0.105, -0.355], [0.105, 12.026, -0.017], [-0.355, -0.017, 11.833]], "sites_fractional": [["Ca", 0.054, 0.1589, 0.7759], ["O", 0.1549, 0.1911, 0.6217], ["O", 0.3009, 0.5738, 0.1049], ["Ca", 0.1047, 0.6034, 0.4989], ["O", 0.6543, 0.4233, 0.772], ["Ca", 0.0154, 0.2598, 0.2942], ["O", 0.6508, 0.06, 0.8007], ["O", 0.3727, 0.0965, 0.6062], ["Ca", 0.2797, 0.9538, 0.9589], ["O", 0.0732, 0.0634, 0.4121], ["Hf", 0.7115, 0.1501, 0.1594], ["O", 0.0774, 0.6351, 0.2114], ["Hf", 0.2803, 0.8043, 0.47], ["Ca", 0.2235, 0.7632, 0.1734], ["O", 0.1135, 0.7714, 0.4105], ["Ca", 0.1648, 0.7843, 0.7212], ["Hf", 0.6984, 0.2415, 0.412], ["Ca", 0.6546, 0.4352, 0.2519], ["Hf", 0.3754, 0.4357, 0.0274], ["O", 0.8934, 0.6414, 0.3465], ["Ca", 0.0035, 0.9063, 0.5224], ["O", 0.3014, 0.5049, 0.8795], ["O", 0.1075, 0.6201, 0.8103], ["Ca", 0.2201, 0.3409, 0.4978], ["O", 0.0515, 0.4706, 0.6411], ["Ca", 0.6682, 0.6256, 0.7699], ["O", 0.0333, 0.366, 0.1385], ["Ca", 0.8248, 0.697, 0.5043], ["O", 0.5898, 0.8046, 0.7812], ["Ca", 0.9402, 0.0196, 0.2746], ["O", 0.5873, 0.9247, 0.3516], ["O", 0.0918, 0.9021, 0.2237], ["Ca", 0.467, 0.6532, 0.178], ["Ca", 0.6527, 0.4486, 0.5797], ["Ca", 0.4898, 0.9285, 0.1738], ["O", 0.515, 0.469, 0.1212], ["Ca", 0.7378, 0.6734, 0.2021], ["Ca", 0.4742, 0.9677, 0.7355], ["O", 0.7016, 0.8279, 0.5393], ["O", 0.8435, 0.9956, 0.5877], ["O", 0.879, 0.2045, 0.8009], ["Hf", 0.2016, 0.043, 0.2669], ["Ca", 0.5066, 0.7658, 0.9415], ["O", 0.2669, 0.1753, 0.378], ["O", 0.4631, 0.3346, 0.9184], ["Ca", 0.2536, 0.6781, 0.9435], ["Ca", 0.4582, 0.4594, 0.7682], ["O", 0.7269, 0.2557, 0.0301], ["O", 0.7795, 0.1045, 0.3281], ["O", 0.1822, 0.9244, 0.5942], ["Ca", 0.466, 0.0246, 0.4621], ["Ca", 0.8283, 0.3695, 0.7456], ["O", 0.6114, 0.7808, 0.1098], ["Ca", 0.5519, 0.7629, 0.4402], ["O", 0.846, 0.0562, 0.1105], ["O", 0.3642, 0.7164, 0.3526], ["Ca", 0.4303, 0.7186, 0.6905], ["O", 0.1255, 0.8114, 0.9919], ["O", 0.1524, 0.3092, 0.8528], ["O", 0.8725, 0.875, 0.3747], ["O", 0.8824, 0.7826, 0.1371], ["Ca", 0.8903, 0.3845, 0.0126], ["Ca", 0.1553, 0.23, 0.0394], ["O", 0.3924, 0.07, 0.8652], ["Hf", 0.7376, 0.9622, 0.4459], ["O", 0.3751, 0.8008, 0.0766], ["Hf", 0.9909, 0.7598, 0.2763], ["O", 0.7771, 0.295, 0.5631], ["Ca", 0.4058, 0.2846, 0.2874], ["Ca", 0.939, 0.4949, 0.2444], ["O", 0.531, 0.5899, 0.8919], ["Hf", 0.9502, 0.5983, 0.73], ["Hf", 0.2164, 0.0737, 0.5257], ["O", 0.1246, 0.0745, 0.928], ["O", 0.842, 0.7061, 0.7952], ["Ca", 0.747, 0.136, 0.6631], ["O", 0.0656, 0.4194, 0.3918], ["Ca", 0.7465, 0.8974, 0.0569], ["Ca", 0.5402, 0.1576, 0.9311], ["O", 0.3318, 0.806, 0.8248], ["Ca", 0.6319, 0.4385, 0.9727], ["O", 0.9921, 0.7192, 0.6098], ["Ca", 0.9185, 0.404, 0.5044], ["O", 0.6033, 0.611, 0.3276], ["O", 0.6011, 0.2365, 0.2535], ["O", 0.3147, 0.0294, 0.155], ["O", 0.9185, 0.4876, 0.8571], ["Ca", 0.9523, 0.7385, 0.9618], ["O", 0.43, 0.8521, 0.5556], ["O", 0.8226, 0.5365, 0.6123], ["Ca", 0.313, 0.2076, 0.7567], ["O", 0.6095, 0.0451, 0.0825], ["O", 0.0786, 0.1283, 0.1796], ["O", 0.641, 0.1051, 0.4979], ["O", 0.5781, 0.3667, 0.4242], ["Ca", 0.4457, 0.5376, 0.4303], ["O", 0.2913, 0.9573, 0.3957], ["O", 0.8668, 0.9158, 0.916], ["Ca", 0.8041, 0.0987, 0.9201], ["O", 0.3172, 0.4259, 0.3683], ["O", 0.2594, 0.684, 0.5876], ["Ca", 0.7601, 0.8779, 0.7446], ["O", 0.2931, 0.3931, 0.6751], ["O", 0.2988, 0.3311, 0.1227], ["O", 0.5265, 0.5818, 0.607], ["Ca", 0.1929, 0.4714, 0.2211], ["O", 0.7803, 0.5018, 0.119], ["Hf", 0.1745, 0.4491, 0.7745], ["Ca", 0.0244, 0.9702, 0.0357], ["O", 0.8236, 0.3382, 0.3368]]}, "run_times": ["r²SCAN and HSE06 on the channel's crystal in our DFT code (4 atoms): 11 s on 16 vCPUs (Intel Xeon).", "melt and quench of the insulator on the channel with PET-MAD, 10 runs (287 atoms): 629 to 2,311 s each on 16 vCPUs (AMD EPYC, Intel Xeon).", "r²SCAN relaxation of the stack in our DFT code, 10 runs (377 atoms): 457 to 1,131 s each on 16 vCPUs (AMD EPYC, Intel Xeon).", "melt, quench and vibrations of the glass with PET-MAD, on its energy's gradient, 6 runs (110 atoms): 3,279 to 3,488 s each on 4 vCPUs (AMD EPYC).", "r²SCAN relaxation of the glass in our DFT code, 6 runs (110 atoms): 111 to 725 s each on 16 vCPUs (AMD EPYC).", "levels of the glass in our DFT code, once with HSE06 and twice with dielectric-dependent PBE0, 6 runs (110 atoms): 353 to 1,319 s each on 16 vCPUs (AMD EPYC, Intel Xeon)."]}